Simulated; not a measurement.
{"property": "capture of carriers at a defect's level", "host": "monoclinic HfO₂", "formula": "HfO2", "space_group": "P2_1/c", "defect": "S on a site of O next to Ti on a site of Hf", "symbol": "S_O–Ti_Hf", "level": "(+1/0)", "lies_on": "site 2 of O's 2 kinds (3 Hf at a mean 2.08 Å in the crystal)", "series": ["Capture at the levels of S_O–Ti_Hf in monoclinic HfO₂", "Capture at the (+1/0) level of S_O in monoclinic HfO₂, alone and with a neighbouring defect", "Capture at the (+1/0) level of Ti_Hf in monoclinic HfO₂, alone and with a neighbouring defect"], "method": "Every value is calculated by DFT, and not measured, in our plane-wave PAW DFT code. Each is under its method's name: the screened hybrid HSE06; DD-r²SCAN, which is r²SCAN with a share of 1/ε∞ = 0.22 of unscreened exact exchange; the middle-range hybrid HISS; or plain r²SCAN, whose gap is too narrow. The cell has 144 sites, on r²SCAN's lattice, with one mean-value k-point and smooth cutoffs centred on 510 eV (HSE06 and HISS) and 540 eV (DD-r²SCAN and r²SCAN). Each charge's start came from a search of many sites, shapes and spins in r²SCAN and HSE06, on an earlier build. HSE06 relaxed those starts. To find two states that a downhill path joins, one charge's structure is then given the other charge and relaxed. Each method relaxed both states at those spins, and followed each along the line through the minima, with closed shells kept unpolarised. Lower electronic states were searched for at both minima's structures, and not at the other points. The points take a looser SCF tolerance than the default, which moved a test's energy by under 0.2 meV. Where the carrier leaves its orbital on the defect, the difference of the two curves is extended as a straight line. Levels have Kumagai and Oba's correction (Phys. Rev. B 89, 195205), and count from that method's own band edges. The ions beyond the cell are added, as a second vibration that a point charge displaces, to the relaxation energies, Huang–Rhys factors, light, barriers and cross-sections. Cross-sections follow Alkauskas, Yan and Van de Walle (Phys. Rev. B 90, 075202), on each method's anharmonic curves. All take HSE06's electron–phonon coupling with the bands within 26 meV of the edge, uncorrected for the cell's charge, and a point charge's Sommerfeld factor at HSE06's harmonic mean mass. That analysis is by our own code. There is no spin–orbit coupling, dispersion term, vibrational entropy or narrowing of the gap by vibrations.", "lab_check": {"result": "This kind missed most of the marks that were set before it was compared with measurements. Only its levels passed. The figures are HSE06's, mostly for Si, Ge and GaN, and no gate oxide or silicon nitride was checked.", "levels": "Passed in HSE06 and DD-r²SCAN, and missed in the other two. 55 of 57 were found, and missed by 0.13 eV on average (10% of the gap), and by up to 0.67. DD-r²SCAN's missed by 0.13, HISS's by 0.18 and r²SCAN's by 0.28. Differences within a host missed by 0.14 eV, which is 90% of their mean size, though those over 0.2 eV had the right sign in 93% of pairs. The only three in oxides (Ga₂O₃ and ZnO) were all about 0.4 eV too shallow (34 to 71% of their depth). HSE06's gaps of GaN and AlN are 8% too narrow, and the other hybrids' 5 to 16% too wide. Oxides' gaps may be further off.", "relaxation_energies": "Missed. 20 were too large by 0.17 eV on average (53% of the measured mean), as an offset and not a factor, and the other hybrids' were larger still. In GaN about 0.07 eV of that comes from how the measured ones are defined. Changes within a host were good to 28%, and those over 0.1 eV had the right sign in 96% of pairs. Ten phonon energies were 37% too low, largely as they leave out the ions beyond the cell.", "light": "Missed. All 16 energies were too low, by 0.45 eV on average (17%; DD-r²SCAN's missed by 12% and HISS's by 11%) and by up to 1.3 in ZnO, though changes over 0.2 eV within a host all had the right sign. Ten widths in GaN were within 11% on average, but their order was unreliable.", "cross_sections": "Missed badly. 30 of 44 got a value. The 16 that release under three times their relaxation energy were off by a median factor of 10, and by up to 10⁵. The other 14 were off by a median factor of about 6,000, and by up to 10¹⁰ or more, nearly all too low, as were all 7 at attractive centres.", "barriers": "Missed. The cross-sections' own had a value for only 11, which missed by 0.02 eV on average, or as much as their size. Of the 16 classical barriers on the curves, 8 were under 0.1 eV, and the rest were 0.12 to 2.3 eV. So a high barrier or a small cross-section here doesn't show that the real capture is slow."}, "known_error": "A random sample, of 69 levels of 25 defects, was repeated in HSE06 in a cell about twice as large, at one k-point. In gaps over 2 eV the levels moved by 0.3% of the gap on average, the relaxation energies by 1.5% of their mean and the barriers by 5% of theirs. In narrower gaps those were 1.3%, 7% and 27%, the last mostly in a few cases. Cross-sections typically moved under twofold, but at worst by over 10⁵ (in Ge). By the later, fuller set of those repeats, about one in nine distances between the minima, and one in seven Huang–Rhys factors, moved by 10% or more. Searching 26 crossings in all coordinates changed their barriers by about 20% of their mean, and lowered 5 by over 0.1 eV. In a small cell, VASP's HSE06 repeated 172 sums of the two relaxation energies to 0.3% of their mean in the wider gaps, and to 0.5% in the narrower. In one more it ended in another electronic state, and was 55% higher. A barrier that rests on an extended curve is rough. Searching 61 defects again, with three times the random moves, found a lower state at 7 of their 183 stable charges (4%).", "definitions": "Q is the mass-weighted distance along the straight line from the higher charge's minimum (x = 0) to the lower's (x = 1). A charge's relaxation energy is its energy at the other's structure above its own minimum. Its phonon energy is from the cell's curvature along Q about that minimum, and its Huang–Rhys factor counts the phonons in its relaxation. A barrier on the curves is the least classical energy at which the two states meet, with the carrier at its band's edge. Tunnelling or a crossing off the line can make a real activation energy far lower, and a repulsive centre's field adds to it. Marcus's is (released − λ)²/4λ, for the mean relaxation energy λ, where the two are within twofold. A capture is inverted if it releases more than the final charge's relaxation energy. Light's energies are vertical ones, between the level and that band's edge. They're given where they lie in the gap and both charges keep the carrier on the defect, and don't show that it glows. A width is at half height, for a Gaussian. It takes one vibration along the line for all those in the cell, and so is narrower than they would give wherever soft and stiff ones both take part. A cross-section is for direct capture by many phonons alone, into one final structure, and is the coefficient over √(3kT/m), with the density-of-states mass. It leaves out capture through excited or hydrogen-like states, other vibrations, Auger capture and light, so a real one can be far larger. The carrier is taken to be in its band, though many oxides trap holes by themselves. A host's atom between the sites, with an empty site beside it, has sometimes just swung aside by about 1 Å, with its bonds whole. A small v is a vacancy.", "notes_with_values_in_HSE06_unless_they_name_another_method": ["In this host HSE06 traps a hole with no defect, about 0.11 eV from its band's edge. So a defect binds one only by as much as its level is deeper than that.", "Some of these results are doubtful; see the notes after them."], "band_gap_eV": {"HSE06": 5.72, "DD-r²SCAN": 6.58, "HISS": 6.58, "r²SCAN": 4.59}, "level_above_valence_band_eV": {"HSE06": 1.44, "DD-r²SCAN": 1.82, "HISS": 1.86, "r²SCAN": 0.8}, "distance_between_the_minima_u½Å": {"HSE06": 4.06, "DD-r²SCAN": 3.81, "HISS": 3.59, "r²SCAN": 3.9}, "longest_move_of_an_atom_Å": {"HSE06": 0.4, "DD-r²SCAN": 0.39, "HISS": 0.38, "r²SCAN": 0.38}, "part_of_each_relaxation_energy_from_ions_beyond_the_cell_eV": 0.28, "states": [{"charge": 1, "net_spin_μB": 1, "structure_in_HSE06": "One Ti lies 0.38 Å from a 7-fold site of Hf, with 6 O at 1.86 to 2.44 Å and 1 S at 2.31 Å. One S lies 0.91 Å from a 3-fold site of O, with 7 O at 2.27 to 2.93 Å, 1 Ti at 2.31 Å and 3 Hf at 2.49 to 2.86 Å. Those two atoms are 2.31 Å apart.", "relaxation_energy_eV": {"HSE06": 1.0, "DD-r²SCAN": 1.01, "HISS": 1.04, "r²SCAN": 0.85}, "phonon_energy_meV": {"HSE06": 23, "DD-r²SCAN": 24, "HISS": 26, "r²SCAN": 22}, "Huang_Rhys_factor": {"HSE06": 34.0, "DD-r²SCAN": 33.0, "HISS": 32.0, "r²SCAN": 29.0}}, {"charge": 0, "net_spin_μB": 0, "structure_in_HSE06": "One Ti lies 0.49 Å from a 7-fold site of Hf, with 5 O at 1.81 to 2.21 Å and 1 S at 2.29 Å. One S lies 0.55 Å from a 3-fold site of O, with 1 Ti at 2.29 Å, 2 Hf at 2.43 to 2.52 Å and 9 O at 2.71 to 3.11 Å. Those two atoms are 2.29 Å apart. Only an atom's twelve nearest neighbours are counted, and others may be as near as the last.", "relaxation_energy_eV": {"HSE06": 1.55, "DD-r²SCAN": 1.6, "HISS": 1.66, "r²SCAN": 1.31}, "phonon_energy_meV": {"HSE06": 27, "DD-r²SCAN": 29, "HISS": 31, "r²SCAN": 26}, "Huang_Rhys_factor": {"HSE06": 50.0, "DD-r²SCAN": 48.0, "HISS": 47.0, "r²SCAN": 44.0}}], "electron_capture": {"reaction": "S_O–Ti_Hf(+1) + e⁻ → S_O–Ti_Hf(0)", "centre": "attractive", "energy_released_eV": {"HSE06": 4.28, "DD-r²SCAN": 4.76, "HISS": 4.71, "r²SCAN": 3.78}, "barrier_rests_on_an_extended_curve_in": "HISS", "barrier_on_the_curves_eV": {"HISS": "over 0.6"}, "Marcus's_barrier_eV": {"HSE06": 1.77, "DD-r²SCAN": 2.29, "HISS": 2.1, "r²SCAN": 1.68}, "emitted_light_eV": {"HSE06": 2.73, "DD-r²SCAN": 3.16, "HISS": 3.06, "r²SCAN": 2.47}, "its_width_at_0_K_eV": {"HSE06": 0.56, "DD-r²SCAN": 0.59, "HISS": 0.62, "r²SCAN": 0.52}, "absorbed_light_that_frees_the_carrier_eV": {"HSE06": 5.28, "DD-r²SCAN": 5.77, "HISS": 5.75}, "doubts_on_the_cross_section": "An attractive centre often captures much faster through its hydrogen-like states.", "direct_multiphonon_cross_section_at_300_K_cm²": {"HSE06": "under 1e-24", "DD-r²SCAN": "under 1e-24", "r²SCAN": "under 1e-24"}, "in_HSE06": {"coupling_eV_per_u½Å": 0.02, "coupling_taken_at": "S_O–Ti_Hf(0)", "Sommerfeld_factor_at_300_K": 10.0}}, "hole_capture": {"reaction": "S_O–Ti_Hf(0) + h⁺ → S_O–Ti_Hf(+1)", "centre": "neutral", "energy_released_eV": {"HSE06": 1.44, "DD-r²SCAN": 1.82, "HISS": 1.86, "r²SCAN": 0.8}, "barrier_rests_on_an_extended_curve_in": "HSE06 and HISS", "barrier_on_the_curves_eV": {"HSE06": 0.09, "DD-r²SCAN": "not found, as the level stops moving", "r²SCAN": 0.0}, "Marcus's_barrier_eV": {"HSE06": 0.01, "DD-r²SCAN": 0.05, "HISS": 0.05, "r²SCAN": 0.02}, "emitted_light_eV": {"HSE06": 0.44, "DD-r²SCAN": 0.81, "HISS": 0.82}, "absorbed_light_that_frees_the_carrier_eV": {"HSE06": 2.99, "DD-r²SCAN": 3.42, "HISS": 3.52, "r²SCAN": 2.12}, "doubts_on_the_cross_section": "With the coupling at S_O–Ti_Hf(0) instead, HSE06 gives 3.8e-18 cm².", "direct_multiphonon_cross_section_at_300_K_cm²": {"HSE06": 7.2e-16, "HISS": 9.2e-17, "r²SCAN": 5.7e-15}, "its_range_among_the_hybrids_in_decades": 0.9, "in_HSE06": {"coupling_eV_per_u½Å": 0.0087, "coupling_taken_at": "S_O–Ti_Hf(+1)", "Sommerfeld_factor_at_300_K": 1.0, "coefficient_at_300_K_cm³_per_s": 4.7e-09, "cross_section_cm²": {"150 K": 7.5e-16, "450 K": 8e-16}, "its_activation_energy_near_300_K_eV": 0.0}}, "agreement_between_methods": {"the_level_lies": {"in the gap's lower half": "HSE06, DD-r²SCAN, HISS and r²SCAN"}, "the_lower_barrier_on_the_curves_is": {"the hole's": "HSE06 and r²SCAN"}, "the_electron's_capture_is": {"inverted": "HSE06, DD-r²SCAN, HISS and r²SCAN"}, "the_hole's_capture_is": {"inverted": "HSE06, DD-r²SCAN and HISS", "not inverted": "r²SCAN"}, "range_of_λ_among_the_hybrids_as_percent_of_its_mean": 6}, "atoms_in_HSE06": {"orbital_that_takes_the_carrier": "By Löwdin's projections at x = 0.5 and one k-point, which can make like atoms differ, it has 47% on S1 (mostly p), 20% on O4 (mostly p), 6% on Hf3 (mostly d) and 5% on O6 (mostly p), and 2% on the half of the atoms that is furthest from the defect.", "bonds_and_near_distances_that_change_most_Å_from_+1_to_0": ["O6–Ti1 2.440 → 2.969", "S1–O4 2.27 → 2.74", "Hf3–S1 2.865 → 2.520", "Hf2–S1 2.813 → 3.122", "Hf5–S1 3.442 → 3.649", "O4–Ti1 2.186 → 2.060", "Hf4–O6 2.237 → 2.111"], "columns": "atom | place at x = 0, in Å from the defect's middle | move to x = 1, in Å | moments at x = 0 and 1, in μB | Bader charges likewise", "nearest_atoms": ["Ti1 | -0.49 -1.05 0.00 | 0.10 -0.04 0.19 | 0.02 0.00 | 2.33 2.34", "S1 | 0.49 1.05 0.00 | 0.00 -0.11 -0.38 | 0.45 0.00 | -0.72 -1.12", "O1 | 1.21 -1.79 0.14 | 0.04 -0.07 0.10 | 0.00 0.00 | -1.28 -1.26", "O2 | -1.04 -2.18 -1.44 | 0.01 0.10 0.07 | 0.00 0.00 | -1.35 -1.37", "O3 | -1.45 -2.28 1.11 | -0.04 -0.05 0.05 | 0.00 0.00 | -1.34 -1.36", "O4 | 0.29 -0.22 1.87 | -0.07 -0.13 0.14 | 0.30 0.00 | -1.18 -1.33", "O5 | -2.00 0.30 0.88 | 0.03 -0.02 -0.01 | 0.00 0.00 | -1.38 -1.40", "Hf1 | 2.74 1.97 -0.52 | -0.05 -0.01 0.00 | 0.02 0.00 | 2.69 2.68", "O7 | 1.49 3.54 0.11 | -0.01 -0.01 0.01 | 0.00 0.00 | -1.35 -1.35", "Hf2 | -0.81 1.45 2.46 | 0.04 -0.07 -0.03 | 0.00 0.00 | 2.76 2.77", "Hf3 | 0.02 1.50 -2.79 | 0.00 -0.01 -0.01 | 0.05 0.00 | 2.73 2.70", "O8 | -0.99 3.01 -1.53 | -0.05 0.07 -0.04 | 0.03 0.00 | -1.40 -1.40", "Hf4 | -2.54 1.82 -0.53 | 0.03 -0.01 -0.04 | 0.00 0.00 | 2.78 2.79", "Hf5 | 2.11 -1.16 2.08 | -0.02 0.00 0.05 | 0.01 0.00 | 2.77 2.77"]}, "curves_in_HSE06": {"columns": "x | Q in u½Å | the cell's energy in eV above its own minimum, of S_O–Ti_Hf(+1) | of S_O–Ti_Hf(0). Brackets mark a point that the curve leaves out, as one charge's electrons are changing their state there or before it, and a dash one that wasn't obtained.", "points": ["-1.26 | -5.11 | 2.586 | (6.798)", "-0.95 | -3.87 | 1.413 | 4.965", "-0.67 | -2.71 | 0.634 | 3.558", "-0.39 | -1.59 | 0.196 | 2.448", "0.00 | 0.00 | 0.000 | 1.262", "0.25 | 1.01 | 0.060 | 0.721", "0.50 | 2.03 | 0.218 | 0.331", "0.75 | 3.04 | 0.444 | 0.087", "1.00 | 4.06 | 0.721 | 0.000", "1.32 | 5.37 | (1.152) | 0.164", "1.61 | 6.52 | – | 0.626", "1.89 | 7.65 | – | 1.425", "2.16 | 8.78 | – | 2.625"]}, "host_crystal": {"primitive_cell_Å": ["5.1136 0.0000 -0.0068", "0.0000 5.1816 0.0000", "-0.8647 0.0000 5.2237"], "supercell_matrix": [[-1, 2, -1], [1, 2, 1], [2, -1, -1]], "nearest_image_Å": 12.4, "means_over_directions_in_r²SCAN": {"optical_permittivity": 4.55, "static_permittivity": 17.6, "mean_longitudinal_optical_phonon_meV": 83}, "masses_of_one_band_and_valley_in_HSE06": {"electron": {"density_of_states": 1.6, "harmonic_mean": 1.3}, "hole": {"density_of_states": 3.1, "harmonic_mean": 2.7}}}, "notes_on_the_results": {"notes_with_values_in_HSE06_unless_they_name_another_method": ["S_O–Ti_Hf(+1) is never the lowest charge (a negative U), by at least 0.61 eV: +2 and 0 are equal at 2.03 eV from the valence band's edge, though their lowest states and its own aren't all on one kind of site.", "In DD-r²SCAN the level stops moving along the line before it reaches the valence band. An excited state, which an extended curve may follow, or other motions could still take it there, so this doesn't show that holes are captured slowly.", "In DD-r²SCAN and HISS the carrier changes its orbital on the defect between the minima. The curves keep to one orbital, so barriers beyond that change are less sure."]}, "run_times": ["HSE06 relaxation and search for lower electronic states in our DFT code, 3 runs (144 atoms): 29 to 40 s each on one H100.", "HSE06 in our DFT code: both charges' relaxations, the points of both curves, and the searches for lower electronic states (144 atoms): 252 s on one H100.", "HSE06 relaxation of the perfect supercell, and band edges in the primitive cell, in our DFT code (144 atoms): 19 s on one H200.", "HSE06 electron–phonon couplings with the band edges in our DFT code (144 atoms): 163 s on one H100.", "DD-r²SCAN in our DFT code: both charges' relaxations, the points of both curves, and the searches for lower electronic states (144 atoms): 337 s on one H100.", "DD-r²SCAN relaxation of the perfect supercell, and band edges in the primitive cell, in our DFT code (144 atoms): 17 s on one H200.", "HISS in our DFT code: both charges' relaxations, the points of both curves, and the searches for lower electronic states (144 atoms): 524 s on one H100.", "HISS relaxation of the perfect supercell, and band edges in the primitive cell, in our DFT code (144 atoms): 49 s on one H200.", "r²SCAN in our DFT code: both charges' relaxations, the points of both curves, and the searches for lower electronic states (144 atoms): 1,347 s on 32 vCPUs (Intel Xeon 6975P-C).", "r²SCAN relaxation of the perfect supercell, and band edges in the primitive cell, in our DFT code (144 atoms): 20 s on 32 vCPUs (AMD EPYC)."]}